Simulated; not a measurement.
{"material": "amorphous Ga₀.₆Ta₀.₄O₁.₉ on Si", "family": "amorphous insulators on silicon, germanium and other cubic channels", "design": {"channel": "Si", "host": "Ga", "guest": "Ta", "share": 0.4, "nitrogen": 0}, "what": "one cell of amorphous Ga₀.₆Ta₀.₄O₁.₉", "formula": "Ga23Ta15O72", "method": "Quenched from the melt with the learned potential PET-MAD, which also gave the vibrations, and relaxed with its cell in r²SCAN (our DFT code). The gap with vibrations is from one snapshot, so its difference from the gap at rest is noisy. A gap is at Γ. It passes over one filled level for every 20 anions, and up to as many empty ones that are spread over fewer than ten atoms. The optical permittivity is from r²SCAN in VASP.", "check_against_measurements": {"summary": "This method failed its check, against internal photoemission from one group on 12 channels and photoemission from seven groups on silicon. Between channels, a change in the insulator's conduction edge over the channel's valence edge was 0.68 eV off (root mean square), where 0.5 was allowed and predicting no change gives 0.70. A change of insulator was 0.69 eV off for electrons, against 0.64, and 0.87 for holes, against 0.92. Without silica, both were about twice as far off as predicting no change. Against internal photoemission, the conduction edges of insulators other than silica lay 0.5 eV too low on silicon, on average, and 0.5 eV too high on germanium. Barriers for holes were 0.7 eV too high on average, and Al₂O₃'s and HfO₂'s on silicon 0.9 to 2.3 eV too high. Nine of the alloy channels weren't compared, SiGe among them. The channel's gap, which the barrier for electrons subtracts, is unchecked, as are the density, the permittivity and the bonds.", "properties": {}}, "caveats": ["By our own rule, a cell is partly crystallised if its cations' strongest Bragg peak is over half a perfect crystal's. Glassy ones have 0.15 to 0.4 of it, and some lie between.", "The hybrid's gaps of these glasses can miss those of real films by about 2 eV either way. Silica's is 9.9 eV against a measured 8.9 (Afanas'ev and Stesmans, 2000)."], "quench_ps": 14.7, "partly_crystallised": false, "density_g_cm3": 5.696, "optical_permittivity_zz": 3.408, "gap_ev": {"r2scan": 3.571, "hse06": 4.716, "dielectric_dependent_pbe0": 5.905, "dielectric_dependent_pbe0_with_vibrations": 5.784}, "cations": {"Ga": {"anions_around": 4.391, "median_bond_angstrom": 1.874}, "Ta": {"anions_around": 5.733, "median_bond_angstrom": 1.96}}, "largest_force_left_ev_angstrom": 0.038, "structure_from_learned_potential": {"lattice_angstrom": [[11.666, 0.0, 0.0], [0.0, 11.666, 0.0], [0.0, 0.0, 11.666]], "sites_fractional": [["Ga", 0.594, 0.2181, 0.1633], ["O", 0.7322, 0.4726, 0.0311], ["O", 0.3781, 0.2203, 0.6169], ["Ga", 0.0734, 0.5764, 0.8229], ["O", 0.9884, 0.2061, 0.382], ["O", 0.9156, 0.5808, 0.8716], ["O", 0.3409, 0.1074, 0.9258], ["Ta", 0.2953, 0.7559, 0.4481], ["O", 0.4881, 0.6217, 0.1793], ["O", 0.0263, 0.2888, 0.5793], ["O", 0.3366, 0.6874, 0.0446], ["O", 0.1155, 0.7446, 0.4174], ["O", 0.1883, 0.8706, 0.5922], ["O", 0.7977, 0.2328, 0.6821], ["Ta", 0.6318, 0.0806, 0.4202], ["Ga", 0.4667, 0.1988, 0.9431], ["O", 0.1442, 0.3419, 0.2505], ["O", 0.8169, 0.3586, 0.4769], ["Ga", 0.4731, 0.8915, 0.8485], ["Ga", 0.3225, 0.6082, 0.1917], ["O", 0.084, 0.4196, 0.832], ["Ga", 0.7253, 0.1569, 0.8022], ["Ga", 0.2544, 0.7204, 0.9144], ["O", 0.7868, 0.0131, 0.7499], ["Ta", 0.8563, 0.5131, 0.4313], ["O", 0.9227, 0.32, 0.064], ["O", 0.0997, 0.705, 0.9548], ["O", 0.7168, 0.6165, 0.8124], ["O", 0.9297, 0.4215, 0.2841], ["Ta", 0.0491, 0.6371, 0.0945], ["Ta", 0.8215, 0.4076, 0.1611], ["O", 0.8872, 0.6687, 0.3608], ["O", 0.1488, 0.9963, 0.8051], ["O", 0.9301, 0.0597, 0.5759], ["Ga", 0.316, 0.5574, 0.6769], ["Ga", 0.8901, 0.1433, 0.013], ["O", 0.5606, 0.9403, 0.3881], ["Ta", 0.8847, 0.2254, 0.5498], ["O", 0.7051, 0.914, 0.1402], ["O", 0.0184, 0.6505, 0.6931], ["O", 0.6343, 0.7063, 0.3717], ["Ta", 0.0679, 0.3491, 0.3885], ["Ga", 0.239, 0.3583, 0.8285], ["O", 0.2097, 0.3374, 0.4622], ["O", 0.7328, 0.5091, 0.284], ["Ga", 0.9238, 0.0714, 0.3223], ["Ga", 0.4376, 0.4315, 0.0089], ["Ta", 0.506, 0.6947, 0.0224], ["Ta", 0.1743, 0.1033, 0.9248], ["O", 0.7913, 0.1216, 0.4111], ["Ga", 0.0291, 0.3328, 0.9491], ["O", 0.384, 0.3463, 0.8885], ["O", 0.947, 0.8205, 0.5345], ["Ta", 0.9723, 0.8016, 0.3525], ["Ga", 0.0903, 0.7346, 0.5837], ["Ga", 0.7874, 0.8956, 0.8677], ["O", 0.8924, 0.5841, 0.1068], ["Ga", 0.6343, 0.6215, 0.2399], ["O", 0.3397, 0.6533, 0.3408], ["O", 0.1397, 0.0232, 0.0475], ["O", 0.2367, 0.5968, 0.8168], ["O", 0.2387, 0.6551, 0.5753], ["O", 0.7551, 0.1836, 0.9499], ["O", 0.9843, 0.7882, 0.1776], ["O", 0.4759, 0.8632, 0.0224], ["O", 0.8485, 0.8097, 0.7426], ["O", 0.1908, 0.1058, 0.545], ["O", 0.4396, 0.7849, 0.52], ["O", 0.5618, 0.1726, 0.8086], ["O", 0.5865, 0.12, 0.5642], ["O", 0.1624, 0.6357, 0.2015], ["O", 0.5642, 0.1727, 0.3111], ["Ta", 0.8486, 0.9303, 0.617], ["O", 0.8547, 0.9096, 0.3008], ["O", 0.8293, 0.7783, 0.9888], ["Ta", 0.2232, 0.2516, 0.6059], ["O", 0.8197, 0.5798, 0.5732], ["O", 0.5103, 0.5521, 0.9483], ["O", 0.6322, 0.9397, 0.8885], ["O", 0.5439, 0.1044, 0.066], ["O", 0.7342, 0.281, 0.1906], ["O", 0.5134, 0.3074, 0.0616], ["O", 0.7219, 0.925, 0.5214], ["O", 0.0891, 0.4864, 0.0498], ["O", 0.0138, 0.4919, 0.462], ["O", 0.9035, 0.0666, 0.1611], ["O", 0.4681, 0.5619, 0.6721], ["O", 0.6627, 0.6827, 0.0854], ["Ga", 0.169, 0.9813, 0.4618], ["Ga", 0.2604, 0.9347, 0.7215], ["O", 0.042, 0.9676, 0.3711], ["O", 0.5246, 0.7397, 0.8547], ["O", 0.1889, 0.2207, 0.7649], ["O", 0.3298, 0.4617, 0.1247], ["Ga", 0.5753, 0.6472, 0.7359], ["O", 0.4202, 0.9814, 0.7195], ["Ga", 0.4801, 0.1264, 0.6813], ["Ga", 0.5957, 0.9642, 0.0423], ["Ta", 0.7854, 0.6123, 0.9696], ["Ga", 0.1951, 0.3833, 0.1146], ["O", 0.1838, 0.286, 0.9924], ["O", 0.3181, 0.8324, 0.8313], ["O", 0.8767, 0.9787, 0.9753], ["O", 0.2815, 0.9029, 0.3852], ["Ga", 0.8522, 0.6485, 0.7137], ["O", 0.0097, 0.1773, 0.9149], ["O", 0.2558, 0.4133, 0.6764], ["Ta", 0.861, 0.9016, 0.1217], ["Ta", 0.595, 0.8058, 0.4854], ["O", 0.6404, 0.7441, 0.6267]]}, "structure_after_r2scan": {"lattice_angstrom": [[11.803, 0.142, -0.12], [0.142, 11.974, 0.095], [-0.12, 0.095, 11.287]], "sites_fractional": [["Ga", 0.6086, 0.2189, 0.1583], ["O", 0.7266, 0.4824, 0.0348], ["O", 0.3802, 0.2188, 0.6133], ["Ga", 0.0723, 0.5624, 0.8331], ["O", 0.9872, 0.2048, 0.3723], ["O", 0.9157, 0.5894, 0.8725], ["O", 0.3435, 0.117, 0.9359], ["Ta", 0.2966, 0.7601, 0.4505], ["O", 0.4875, 0.6077, 0.1832], ["O", 0.0313, 0.2755, 0.5767], ["O", 0.3341, 0.6911, 0.0508], ["O", 0.1175, 0.7467, 0.4209], ["O", 0.1853, 0.8732, 0.5963], ["O", 0.8001, 0.2257, 0.6797], ["Ta", 0.6386, 0.0732, 0.4218], ["Ga", 0.4677, 0.205, 0.9437], ["O", 0.1328, 0.3519, 0.2359], ["O", 0.8261, 0.3579, 0.4796], ["Ga", 0.4712, 0.884, 0.8474], ["Ga", 0.3209, 0.6029, 0.1933], ["O", 0.0722, 0.4112, 0.8086], ["Ga", 0.7208, 0.1552, 0.7983], ["Ga", 0.2483, 0.72, 0.9132], ["O", 0.7767, 0.0109, 0.7479], ["Ta", 0.8613, 0.511, 0.4353], ["O", 0.9285, 0.3484, 0.0489], ["O", 0.1011, 0.7326, 0.9635], ["O", 0.7183, 0.6193, 0.8134], ["O", 0.9304, 0.4244, 0.2837], ["Ta", 0.0494, 0.6501, 0.0937], ["Ta", 0.8245, 0.4083, 0.1548], ["O", 0.8955, 0.6646, 0.3662], ["O", 0.1575, 0.9961, 0.8226], ["O", 0.9346, 0.0545, 0.5834], ["Ga", 0.3166, 0.5519, 0.6832], ["Ga", 0.8934, 0.1223, 0.0026], ["O", 0.5601, 0.9433, 0.3822], ["Ta", 0.8889, 0.2203, 0.5467], ["O", 0.6984, 0.9151, 0.1441], ["O", 0.0249, 0.6535, 0.6996], ["O", 0.6328, 0.708, 0.3692], ["Ta", 0.0634, 0.3457, 0.3802], ["Ga", 0.2346, 0.355, 0.8259], ["O", 0.2082, 0.3297, 0.4529], ["O", 0.7388, 0.5087, 0.2885], ["Ga", 0.9263, 0.0698, 0.3227], ["Ga", 0.4362, 0.4321, 0.0102], ["Ta", 0.4997, 0.692, 0.0249], ["Ta", 0.1814, 0.1097, 0.9342], ["O", 0.7967, 0.1191, 0.4144], ["Ga", 0.0186, 0.3222, 0.9245], ["O", 0.3807, 0.3461, 0.89], ["O", 0.9476, 0.8204, 0.5397], ["Ta", 0.9698, 0.7984, 0.3624], ["Ga", 0.0989, 0.7361, 0.5932], ["Ga", 0.7748, 0.8923, 0.8673], ["O", 0.8985, 0.5868, 0.1047], ["Ga", 0.633, 0.6136, 0.2442], ["O", 0.3382, 0.6608, 0.3403], ["O", 0.1469, 0.0478, 0.0698], ["O", 0.2326, 0.5901, 0.8256], ["O", 0.246, 0.6619, 0.5841], ["O", 0.7625, 0.1845, 0.9481], ["O", 0.9807, 0.7894, 0.1805], ["O", 0.4711, 0.8606, 0.0248], ["O", 0.8463, 0.8104, 0.7456], ["O", 0.2001, 0.1007, 0.5453], ["O", 0.4419, 0.7911, 0.5181], ["O", 0.5609, 0.1738, 0.8076], ["O", 0.587, 0.1108, 0.5667], ["O", 0.1585, 0.6221, 0.2062], ["O", 0.5776, 0.1702, 0.3089], ["Ta", 0.85, 0.9314, 0.6194], ["O", 0.8523, 0.9057, 0.3066], ["O", 0.8182, 0.7793, 0.9957], ["Ta", 0.226, 0.2464, 0.6], ["O", 0.8245, 0.5783, 0.5789], ["O", 0.4971, 0.5548, 0.9464], ["O", 0.6236, 0.9381, 0.8886], ["O", 0.5517, 0.1082, 0.0633], ["O", 0.7457, 0.2816, 0.1866], ["O", 0.522, 0.3118, 0.0606], ["O", 0.7249, 0.9235, 0.5166], ["O", 0.1001, 0.515, 0.0153], ["O", 0.0173, 0.4818, 0.4666], ["O", 0.8987, 0.0585, 0.1593], ["O", 0.4668, 0.5647, 0.6741], ["O", 0.6561, 0.6813, 0.0884], ["Ga", 0.1676, 0.9811, 0.4607], ["Ga", 0.2589, 0.9372, 0.7261], ["O", 0.0395, 0.9652, 0.3716], ["O", 0.5291, 0.7381, 0.8565], ["O", 0.192, 0.2185, 0.7639], ["O", 0.3241, 0.4619, 0.1221], ["Ga", 0.5759, 0.6462, 0.7348], ["O", 0.4156, 0.9827, 0.7234], ["Ga", 0.478, 0.1206, 0.6814], ["Ga", 0.5833, 0.9633, 0.0467], ["Ta", 0.7838, 0.618, 0.9748], ["Ga", 0.1837, 0.4018, 0.0989], ["O", 0.1748, 0.2956, 0.9831], ["O", 0.3194, 0.8226, 0.8247], ["O", 0.8739, 0.9692, 0.9712], ["O", 0.2762, 0.9018, 0.3818], ["Ga", 0.8601, 0.6522, 0.7179], ["O", 0.0087, 0.1707, 0.9112], ["O", 0.2589, 0.4114, 0.6724], ["Ta", 0.852, 0.898, 0.1264], ["Ta", 0.5946, 0.8088, 0.481], ["O", 0.639, 0.7474, 0.6286]]}, "run_times": ["r²SCAN and HSE06 on the channel's crystal in our DFT code (8 atoms): 26 s on 16 vCPUs (Intel Xeon).", "melt, quench and vibrations of the glass with PET-MAD, 6 runs (110 atoms): 1,133 to 1,298 s each on 4 vCPUs (Intel Xeon).", "r²SCAN relaxation of the glass in our DFT code, 6 runs (110 atoms): 248 to 396 s each on 16 vCPUs (AMD EPYC, Intel Xeon).", "levels of the glass in our DFT code, once with HSE06 and twice with dielectric-dependent PBE0, 6 runs (110 atoms): 344 to 570 s each on 16 vCPUs (AMD EPYC).", "melt and quench of the insulator on the channel with PET-MAD, 10 runs (220 atoms): 1,293 to 3,387 s each on 16 vCPUs (AMD EPYC).", "r²SCAN relaxation of the stack in our DFT code, 10 runs (220 atoms): 102 to 489 s each on 16 vCPUs (AMD EPYC, Intel Xeon)."]}